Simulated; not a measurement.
{"formula": "PaZrN3", "space_group": "C2/m", "property": "spin–orbit splittings at the band edges", "method": {"name": "r²SCAN with spin–orbit coupling", "program": "dft", "known_error": "In our tests on 11 semiconductors with no atom heavier than tellurium, r²SCAN's split-off energies were typically 5% under the measured ones (in Carrier and Wei, arXiv:cond-mat/0403409), while its gaps are usually too narrow, and its spin splittings have had only one test against measurement (Sakano et al., arXiv:1205.3005)."}, "notes": ["The bands, and so the gap, were made self-consistent with spin–orbit coupling, with no atom moved.", "The crystal has an inversion, which with time reversal keeps every level twofold, so no band's spins are split.", "Coordinates of k are in the reciprocal axes of the conventional cell.", "The remaining notes are on the crystal's structure and ground state.", "Few compounds of Pa have been made, so a missing competing phase is likelier than usual.", "The gap in r²SCAN is typically 20 to 30% too narrow, by our tests."], "structure": {"cell": {"a": 13.002, "b": 3.622, "c": 6.313, "beta": 117.77}, "sites": [["Pa", "4i", 0.1329, 0, 0.2846], ["Zr", "4i", 0.3818, 0, 0.207], ["N", "4i", 0.0641, 0, 0.8866], ["N", "4i", 0.2649, 0, 0.7887], ["N", "4i", 0.4145, 0, 0.5745]], "relaxed_in": "r²SCAN", "starting_structure": "a calculated one from the Alexandria database"}, "values": {"r²SCAN_gap_without_the_coupling_eV": 1.5, "r²SCAN_gap_with_the_coupling_eV": 1.47, "valence_top_at": "near k = (0.17, 0.5, −0.17)", "conduction_bottom_at": "Γ", "valence_spin_splitting_meV": 0, "valence_spin_splitting_coefficient_α_eV_Å": 0, "conduction_spin_splitting_meV": 0, "conduction_spin_splitting_coefficient_α_eV_Å": 0}, "ground_state": {"method": "r²SCAN", "program": "dft", "energy_above_hull_meV_per_atom": 34, "magnetic_order": "none"}, "notes_on_the_results": {"notes": ["Without the coupling, neither edge is a threefold level that lies clear of the other bands, so no split-off energy is given."]}, "run_times": {"this_property": ["r²SCAN+SOC single point with band energies (10 atoms, 64 k-points, with a search for the band edges over many further k-points): 17 s on 16 vCPUs (Intel Xeon)."]}}